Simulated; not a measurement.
{"formula": "La2Y3Au4", "space_group": "P2_1/c", "property": "relaxed structure and formation energy", "method": {"name": "r²SCAN", "program": "our DFT code", "known_error": "On alloys and other crystals with few anions or none in our tests, it missed measured formation enthalpies by 0.05 eV per atom and volumes by 1.5% on average. Its competing phases and elements may have used any of our builds. Put on one zero, their energies agreed within 0.13 meV per atom in nine of ten, but about one magnetic run in fifty ended in another state."}, "notes": ["A learned potential took the relaxation's first steps, and DFT finished it. No distortion of lower symmetry was looked for, except any that an order of spins or orbitals brings, so the crystal may be unstable against one.", "The values with spin–orbit coupling rest on a further run, with no atom moved. All the others leave it out. In our tests on six compounds, our DFT code and VASP differed by 0.01 eV per atom on average in the coupling's effect on the formation energy.", "The hull is built from a list of measured and predicted phases of these elements, in the same method. Most of those were relaxed by a learned potential and then loosely by DFT, which in a few left the potential's cell as it was.", "In our tests the cohesive energies of 22 transition metals missed by 0.4 eV per atom on average, and a compound carries its elements' errors in proportion.", "The states at the Fermi level are averaged over about 0.1 eV.", "A label such as Y1 counts that element's sites, in the structure's order.", "The formation energy is relative to double hcp La, hcp Y (ferromagnetic in r²SCAN, unlike the real metal; the moments lower that metal by about 40 meV per Y atom) and fcc Au.", "Our list of phases has no other structure of this formula, so none was compared."], "values": {"formation_energy_eV_per_atom": -0.825, "energy_above_hull_meV_per_atom": 24, "cohesive_energy_eV_per_atom": 4.59, "band_gap_eV": 0.0, "states_at_fermi_level_per_eV_per_atom": 1.01, "unenhanced_sommerfeld_coefficient_mJ_per_K2_per_mol_of_atoms": 2.38, "density_g_per_cm3": 9.23, "volume_Å3_per_atom": 26.63, "magnetic_order": "none", "formation_energy_with_spin_orbit_eV_per_atom": -0.863, "band_gap_with_spin_orbit_eV": 0.0, "states_at_fermi_level_with_spin_orbit_per_eV_per_atom": 0.97, "dimensions_of_bonding": 3, "is_polar": false, "nearest_neighbours_Å": {"Y–Au": 2.94, "La–Au": 3.19}, "neighbours": {"La": "7 Au at 3.19 to 4.03 Å, 5 Y at 3.70 to 3.95 Å and 1 La at 3.89 Å", "Y1": "6 Au (2 at 2.97, 2 at 3.02 and 2 at 3.33 Å), 4 Y (2 at 3.56 and 2 at 3.61 Å) and 4 La (2 at 3.70 and 2 at 3.76 Å)", "Y2": "6 Au at 2.94 to 3.09 Å, 2 Y at 3.56 and 3.61 Å and 3 La (1 at 3.87, 1 at 3.91 and 1 at 3.95 Å)", "Au1": "5 Y at 2.96 to 3.33 Å, 1 Au at 3.03 Å and 3 La (2 at 3.19 and 1 at 3.66 Å)", "Au2": "4 Y at 2.94 to 3.07 Å, 1 Au at 3.03 Å and 4 La (3 at 3.19 to 3.35 and 1 at 4.03 Å) [1 more Au at 3.86 Å]"}, "lowest_mixture_of_other_formulas": [{"formula": "LaAu", "space_group": "Cmcm", "share_of_atoms": 0.444, "formation_energy_eV_per_atom": -0.9, "structure_is_from": "the Materials Project"}, {"formula": "Y2Au", "space_group": "Pnma", "share_of_atoms": 0.333, "formation_energy_eV_per_atom": -0.709, "structure_is_from": "the Materials Project"}, {"formula": "YAu", "space_group": "Cmcm", "share_of_atoms": 0.222, "formation_energy_eV_per_atom": -0.957, "structure_is_from": "the Materials Project"}], "energy_above_that_mixture_meV_per_atom": 24}, "structure": {"cell": {"a": 7.826, "b": 7.633, "c": 8.568, "beta": 110.52}, "sites": [["La", "4e", 0.3071, 0.1708, 0.4053], ["Y", "2a", 0, 0, 0], ["Y", "4e", 0.2554, 0.6502, 0.2479], ["Au", "4e", -0.0166, 0.133, 0.6252], ["Au", "4e", 0.4013, 0.5483, 0.6179]], "relaxed_in": "r²SCAN", "before_relaxation": {"source": "a calculated one from the Alexandria database", "space_group": "P2_1/c", "cell": {"a": 7.616, "b": 8.382, "c": 8.094, "beta": 111.25}, "sites": [["La", "4e", 0.304, 0.1734, 0.4323], ["Y", "2a", 0, 0, 0], ["Y", "4e", 0.2501, 0.6622, 0.2504], ["Au", "4e", 0.0014, 0.1323, 0.631], ["Au", "4e", 0.4196, 0.5536, 0.6434]]}}, "notes_on_the_results": {"notes": ["No lower state came from starting with parallel or opposed spins."]}, "run_times": {"relaxation_and_ground_state": ["The learned potential PET-MAD, first guess at the structure, which DFT may not use (18 atoms): 9 s on 4 vCPUs (AMD EPYC).", "Our DFT code, r²SCAN single point (18 atoms, 3×3×3 k-mesh, spin-polarised): 80 s on 4 vCPUs (Intel Xeon).", "Our DFT code, r²SCAN single point, 19 runs: from 9 s (18 atoms, 72 k-points, light settings) to 43 s (18 atoms, 72 k-points, spin-polarised, light settings) on 16 vCPUs (AMD EPYC), summing to 7.7 min.", "Our DFT code, r²SCAN relaxation, 2 runs (18 atoms, 90 k-points): 15 s (2 steps) and 42 s (8 steps) on 16 vCPUs (AMD EPYC).", "Our DFT code, r²SCAN single point with band energies (18 atoms, 96 k-points, bands at 165 k-points): 38 s on 16 vCPUs (AMD EPYC).", "Our DFT code, r²SCAN single point with density of states (18 atoms, 36 k-points, 288-point k-mesh for the density of states): 67 s on 16 vCPUs (Intel Xeon).", "Our DFT code, r²SCAN+SOC single point with density of states (18 atoms, 36 k-points, 288-point k-mesh for the density of states): 67 s on 16 vCPUs (AMD EPYC).", "Together these used 3.2 vCPU-hours."]}}